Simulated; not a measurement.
{"formula": "La4GaTeSe2", "space_group": "P2/m", "property": "optical response and colour of a metal", "method": {"name": "r²SCAN+rVV10", "program": "dft", "known_error": "In our tests on 21 metals, its reflectance near 633 nm missed the measured one by 4 percentage points in the median, but by 19 to 28 in copper, TiN and AuAl₂, and in an earlier test by 38 in VN."}, "notes": ["The spectrum is that of independent particles, without local fields or spin–orbit coupling. The free electrons' damping isn't calculated, but taken as 0.1 eV. The transitions between bands are smeared by 0.1 eV, and their lifetimes, which would smooth peaks and dips, are left out.", "A reflectance is a flat surface's at normal incidence, and the colour is that of its mirror reflection in daylight. They and ε are means over polarisations. The film is free-standing and has that mean ε, and the sunlight is AM1.5G. The sphere is far smaller than the wavelength, and a value for a range is a mean over photon energy. The dip is the lowest clear local minimum from 390 to 750 nm, and its place is only rough.", "r²SCAN+rVV10 misplaces the f levels of La, so the transitions from or to them are unreliable.", "The lowest plasmon is taken as the first energy at which ε₁ rises through zero with an ε₂ under 2, or under 5 if that zero is sharp. The strongest peak of energy loss can lie far higher. Over 8 eV ε₁ often grazes zero, so the plasmon can be many eV wide, and another zero could have counted. Its energy hasn't been tested against measurement."], "values": {"unscreened_plasma_energy_of_free_electrons_eV": 2.88, "least_unscreened_plasma_energy_over_polarisations_eV": 2.58, "polarisation_of_plasmon_and_onset": "in the direction in which the crystal conducts best", "lowest_plasmon_eV": 11.11, "interband_onset_eV": null, "reflectance_percent": {"450 nm": 22, "550 nm": 29, "633 nm": 33, "650 nm": 35}, "permittivity_at_633_nm": {"ε1": 0.71, "ε2": 6.7}, "dip_in_reflectance": {"wavelength_nm": 410, "reflectance_percent": 20}, "interband_ε2": {"0.5 eV": 25, "0.75 eV": 24, "1 eV": 19, "1.25 eV": 14, "1.5 eV": 9.4, "2 eV": 6.4, "3 eV": 4.0, "5 eV": 7.7}, "colour_CIELAB": {"L*": 61, "a*": 1, "b*": 10, "C*": 10}, "sunlight_absorbed_by_an_opaque_piece_percent": 59, "daylight_through_a_10_nm_film_percent": 56, "width_of_hyperbolic_range_eV": 0.0, "absorption_of_a_small_sphere_in_water_um2_per_um3": {"400 to 700 nm": 22, "700 to 1350 nm": 12}, "mean_interband_ε2_from_800_to_2500_nm": 18}, "structure": {"cell": {"a": 7.641, "b": 4.343, "c": 7.744, "beta": 108.77}, "sites": [["La", "2m", 0.2577, 0, 0.7658], ["La", "2n", 0.2526, 0.5, 0.243], ["Ga", "1a", 0, 0, 0], ["Te", "1f", 0, 0.5, 0.5], ["Se", "1e", 0.5, 0.5, 0], ["Se", "1g", 0.5, 0, 0.5]], "relaxed_in": "r²SCAN+rVV10", "starting_structure": "a calculated one from the Alexandria database"}, "ground_state": {"method": "r²SCAN+rVV10", "program": "dft", "energy_above_hull_meV_per_atom": 50, "magnetic_order": "none"}, "notes_on_the_results": {"notes": ["The free electrons' plasma energy is 2.88 eV (3.1 at 30° from a, 2.9 along b and 2.6 at 49° from c). The plasmon is given for light polarised in the direction in which the crystal conducts best. That polarisation's ε₁ first rises through zero at 0.63 eV, but with an ε₂ of 21 that is too damped to count as a plasmon. The lowest zero that is sharp, or has little loss, is the plasmon at 11.11 eV.", "Up to 8 eV, the mean ε₂ of the transitions between bands has a local peak of 8.1 at 4.8 eV. For light polarised in the direction in which the crystal conducts best, the ε₂ of the transitions between bands is already over 1 at 0.3 eV, the lowest energy that is looked at, so no onset is given. A clear window, in which it stays under 1 just above the plasmon, is looked for only where the plasmon lies under 5 eV.", "At 633 nm, depending on the polarisation, the reflectance runs from 29 to 36%, a contrast of 6 points by the unrounded values.", "Between 0.5 and 5 eV, a small sphere of it in water absorbs with its most prominent peak at 2.52 eV, where its cross-section for each volume is 24 μm² per μm³ and ε is 1.9 + 6.0i for the polarisation that absorbs most. By 5 eV that cross-section has risen further, to 42. The sphere's plasmon needs ε₁ near −3.5 and a small ε₂.", "From 0.64 eV to 1.03 eV, ε₁ is negative for one polarisation and positive for another, and that is the widest of several such stretches. But to count as hyperbolic it has to be larger in size than ε₂ in both, and no such range is 0.05 eV wide. Within that stretch it comes nearest at 0.76 eV, where ε is −8.6 + 31i along b and 2.4 + 22i at 24° from c."]}, "run_times": {"this_property": ["r²SCAN+rVV10 single point with independent-particle optics (8 atoms, 250 k-points, 168 bands, k·p interpolation between the k-points): 49 s on 16 vCPUs (AMD EPYC)."]}}